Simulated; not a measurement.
{"formula": "ZnGa5Al2", "space_group": "P-1", "property": "optical response and colour of a metal", "method": {"name": "r²SCAN", "program": "dft", "known_error": "In our tests on 21 metals, its reflectance near 633 nm missed the measured one by 4 percentage points in the median, but by 19 to 28 in copper, TiN and AuAl₂, and in an earlier test by 38 in VN."}, "notes": ["The spectrum is that of independent particles, without local fields or spin–orbit coupling. The free electrons' damping isn't calculated, but taken as 0.1 eV. The transitions between bands are smeared by 0.1 eV, and their lifetimes, which would smooth peaks and dips, are left out.", "A reflectance is a flat surface's at normal incidence, and the colour is that of its mirror reflection in daylight. They and ε are means over polarisations. The film is free-standing and has that mean ε, and the sunlight is AM1.5G. The sphere is far smaller than the wavelength, and a value for a range is a mean over photon energy.", "The lowest plasmon is taken as the first energy at which ε₁ rises through zero with an ε₂ under 2, or under 5 if that zero is sharp. The strongest peak of energy loss can lie far higher. Over 8 eV ε₁ often grazes zero, so the plasmon can be many eV wide, and another zero could have counted. Its energy hasn't been tested against measurement."], "caution": "The crystal's structure or ground state is in some doubt; see the notes after the results.", "values": {"unscreened_plasma_energy_of_free_electrons_eV": 10.69, "least_unscreened_plasma_energy_over_polarisations_eV": 10.21, "polarisation_of_plasmon_and_onset": "in the direction in which the crystal conducts best", "lowest_plasmon_eV": 14.27, "interband_onset_eV": null, "reflectance_percent": {"450 nm": 93, "550 nm": 93, "633 nm": 93, "650 nm": 93}, "permittivity_at_633_nm": {"ε1": -60, "ε2": 18}, "interband_ε2": {"0.5 eV": 213, "0.75 eV": 140, "1 eV": 92, "1.25 eV": 55, "1.5 eV": 38, "2 eV": 15, "3 eV": 5.0, "5 eV": 0.97}, "plasmonic_quality_−ε1/ε2_at_633_nm": 3.4, "colour_CIELAB": {"L*": 97, "a*": 0, "b*": 0, "C*": 0}, "sunlight_absorbed_by_an_opaque_piece_percent": 7, "daylight_through_a_10_nm_film_percent": 8, "width_of_hyperbolic_range_eV": 0.0, "absorption_of_a_small_sphere_in_water_um2_per_um3": {"400 to 700 nm": 2.0, "700 to 1350 nm": 0.54}, "mean_interband_ε2_from_800_to_2500_nm": 99}, "structure": {"cell": {"a": 5.614, "b": 5.599, "c": 5.618, "alpha": 63.93, "beta": 62.23, "gamma": 63.84}, "sites": [["Zn", "1a", 0, 0, 0], ["Ga", "1b", 0, 0, 0.5], ["Ga", "1c", 0, 0.5, 0], ["Ga", "1d", 0.5, 0, 0], ["Ga", "1g", 0, 0.5, 0.5], ["Ga", "1h", 0.5, 0.5, 0.5], ["Al", "1e", 0.5, 0.5, 0], ["Al", "1f", 0.5, 0, 0.5]], "relaxed_in": "r²SCAN", "starting_structure": "a calculated one from the Alexandria database"}, "ground_state": {"method": "r²SCAN", "program": "dft", "energy_above_hull_meV_per_atom": 117, "magnetic_order": "none"}, "notes_on_the_results": {"notes": ["The free electrons' plasma energy is 10.69 eV (11.4 at 33° from a, 10.4 at 56° from b and 10.2 at 60° from c). The plasmon is given for light polarised in the direction in which the crystal conducts best. With the transitions between bands, the lowest plasmon lies at 14.27 eV, where that polarisation's ε₁ rises through zero and ε₂, with the free electrons' part, is 0.11.", "For light polarised in the direction in which the crystal conducts best, the ε₂ of the transitions between bands is already over 1 at 0.3 eV, the lowest energy that is looked at, so no onset is given. But it falls under 1 higher up. Counting only energies below 5 eV, it stays there longest from 4.80 eV, and that stretch lasts up to 19 eV, as far as is looked. A clear window, in which it stays under 1 just above the plasmon, is looked for only where the plasmon lies under 5 eV.", "At 633 nm, depending on the polarisation, the reflectance runs from 92 to 95%, a contrast of 3 points.", "The absorption of a small sphere of it in water has no strong, clear peak between 0.5 and 5 eV, but rises to 18 μm² per μm³ by 5 eV. The sphere's plasmon needs ε₁ near −3.5 and a small ε₂.", "The remaining notes are on the crystal's structure and ground state.", "Started from a learned potential's guess instead, DFT relaxes the crystal into another form, with space group C2/m and 17.40 Å³ per atom, which is 5 meV per atom lower, and which the energy above the hull doesn't count."]}, "run_times": {"this_property": ["r²SCAN single point with independent-particle optics (8 atoms, 8×8×8 k-mesh, 86 bands, k·p interpolation between the k-points): 98 s on 16 vCPUs (AMD EPYC)."]}}